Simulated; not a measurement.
{"subject": "Diffusion of W along the coincidence interface of Ir(111) with O-terminated α-quartz SiO2(0001)", "series": ["Solutes and the host's own atoms diffusing along the coincidence interface of Ir(111) with O-terminated α-quartz SiO2(0001), in which the moving element changes", "Diffusion of W along interfaces of Ir (fcc), in which the liner or cap changes"], "method": "Plane-wave PAW r²SCAN, at a cutoff of 570 eV, with no spin–orbit coupling, zero-point energy, tunnelling or entropy. The periodic cell has 146 sites and one defect, 9.8 Å from its images. Its size is fixed, as are the atoms at its second interface, 12.7 Å away through the Ir and 11.2 Å on the other side. The perfect crystal's cell has 108 sites, and meshes that are about as dense. A learned potential proposed the defect's forms and the hops between them, some of several atoms at once, from 4.5 Å into the Ir, where heights are negative, to 1.0 Å beyond the interface. The guest wasn't tried on the sites of the SiO2 or inside that, where it may lie lower. An optimiser of ours then relaxed on r²SCAN's forces the forms that might be lowest, and the forms and saddles of the lowest routes, aiming at 0.03 eV/Å, on 6 k-points and with a Gaussian smearing of 0.25 eV. Those runs had no spin. It passed by those of the host's hops that the potential, corrected by the case's DFT results, put about 0.3 eV or more under their route's top. For some lesser hop it found only a path that stays under the route's top, and no saddle. Hops in which atoms pass from site to site in a ring round the cell were left out. Each relaxed hop was traced from end to end, in steps that move no atom by more than about 1 Å, so a short one may have no points but its ends and its top. No frequencies were calculated. Each energy is a single point on 31 k-points, with a search for lower electronic states, extrapolated from a smearing of 0.15 eV. There the program solves a few k-points and interpolates to the rest, and the search's trials take a coarser mesh. The other methods are such single points on r²SCAN's deciding structures, on 31 k-points, scaled to their own volume of Ir: PBEsol (510 eV, lengths × 0.9959) and RPBE (510 eV, lengths × 1.011). Lengths, charges and moments are r²SCAN's. A route is a chain of hops that carries W on without end, at least partly along the named direction, and its migration barrier is its highest point over that defect's lowest form. A guest and its vacancy or extra atom travel together, within about half the cell's width, so routes on which they part are left out. Each activation energy counts from the lowest state in its own cell, so where the interface binds the mover it can have a higher one than the crystal and still carry more. An activation energy adds the cost of forming that defect from the lowest state of W in the same cell, with the host's atoms taken from or given to the perfect crystal.", "known_errors": "In random cases without a gap, a second search, twice as hard and on another potential, changed the easiest direction's value by 0.03 eV on average (2% of the mean value), and by over 0.1 eV in 4 of 32, and the other direction's by 0.02 eV on average (1% of the mean value), and by over 0.1 eV in 3 of 32. In tests, mostly of metals' grain boundaries, a new search in a cell of about twice the area changed the easiest direction's value by 0.15 eV on average (8% of the mean value), and by over 0.1 eV in 7 of 12, and the other direction's by 0.13 eV on average (6% of the mean value), and by over 0.1 eV in 3 of 11. One ordered boundary or interface at 0 K isn't a real one, which is more disordered and has many routes.", "lab_check": "This sort missed its lab check, of activation energies along wires' interfaces. Differences between liners or caps were off by 0.39 eV, or 128% of their measured size. Real liners and caps are often amorphous, and ours are crystals.", "clean_interface": {"method": "r²SCAN", "surface_cells_of_wire_and_partner": [13, 4], "angle_between_their_shortest_lattice_vectors_deg": 13.9, "wire_strain_percent": 0, "partner_principal_strains_percent": [-0.4, -0.4], "wire_thickness_A": 12.7, "partner_thickness_A": 11.1, "wire_atoms_in_a_full_layer": 13, "wire_atoms_added_at_the_interface": 0, "wires_outer_layers": [{"atoms": 13, "spacing_from_the_partners_first_layer_A": 1.86}], "pairs_across_the_interface": {"Ir-O": {"shortest_A": 1.94, "within_2.48_A": {"pairs_per_nm2": 14.4, "mean_A": 2.1}}, "Ir-Si": {"shortest_A": 3.01, "within_3.02_A": {"pairs_per_nm2": 1.2, "mean_A": 3.01}}}, "work_of_parting_one_layer_within_the_wire_J_m2": 5.17, "partner": "Every layer of it has distorted, by 0.25 to 0.74 Å.", "found_by": "learned potentials' searches over translations and the number of the wire's atoms, with the lowest forms relaxed in r²SCAN. The orientation and termination were chosen, and the interface was kept sharp."}, "doubts": ["Some of these results are doubtful; see the notes after them."], "in_the_perfect_crystal": [{"defect": "W on a site", "searched": {"PET-MAD": {"starts": 5, "forms": 1}, "r²SCAN": {"forms": 1}}, "forms": [{"form": "A", "W": {"neighbours_A": {"Ir": [2.7, 2.7, 2.7, 2.7, 2.7, 2.7, 2.7, 2.7, 2.7, 2.7, 2.7, 2.7]}, "next_atom_beyond_those_A": 3.85, "Voronoi_volume_A3": 14.0, "from_the_nearest_Ir_site_A": 0.0, "Bader_charge_e": 1.37}, "over_the_lowest_form_eV": {"r²SCAN": 0.0}}], "lowest_form_over_the_lowest_state_of_W_here_eV": {"r²SCAN": 0.0, "PBEsol": 0.0, "RPBE": 0.0}}, {"defect": "W in place of Ir, with one Ir vacancy", "searched": {"PET-MAD": {"starts": 20, "forms": 6, "paths": 12}, "r²SCAN": {"forms": 3, "paths": 2}}, "forms": [{"form": "A", "W": {"neighbours_A": {"Ir": [2.68, 2.68, 2.68, 2.68, 2.71, 2.71, 2.71, 2.72, 2.72, 2.72, 2.72, 2.76]}, "next_atom_beyond_those_A": 3.82, "Voronoi_volume_A3": 14.0, "from_the_nearest_Ir_site_A": 0.04, "Bader_charge_e": 1.38}, "emptiest_Ir_site_before_it_was_emptied": {"neighbours_A": {"Ir": [2.72, 2.72, 2.72, 2.72, 2.72, 2.72, 2.72, 2.72, 2.72, 2.72, 2.72, 2.72]}, "next_atom_beyond_those_A": 3.84, "Voronoi_volume_A3": 14.2}, "nearest_atom_to_that_site_now_A": 2.68, "W_to_that_A": 5.39, "over_the_lowest_form_eV": {"r²SCAN": 0.0}}, {"form": "B", "W": {"neighbours_A": {"Ir": [2.7, 2.7, 2.7, 2.7, 2.7, 2.7, 2.7, 2.71, 2.71, 2.71, 2.71, 2.71]}, "next_atom_beyond_those_A": 3.84, "Voronoi_volume_A3": 14.0, "from_the_nearest_Ir_site_A": 0.0, "Bader_charge_e": 1.37}, "emptiest_Ir_site_before_it_was_emptied": {"neighbours_A": {"Ir": [2.72, 2.72, 2.72, 2.72, 2.72, 2.72, 2.72, 2.72, 2.72, 2.72, 2.72, 2.72]}, "next_atom_beyond_those_A": 3.84, "Voronoi_volume_A3": 14.2}, "nearest_atom_to_that_site_now_A": 2.66, "W_to_that_A": 7.19, "over_the_lowest_form_eV": {"r²SCAN": 0.06}}, {"form": "C", "W": {"neighbours_A": {"Ir": [2.66, 2.66, 2.66, 2.66, 2.69, 2.7, 2.71, 2.73, 2.73, 2.73, 2.73]}, "next_atom_beyond_those_A": 3.78, "Voronoi_volume_A3": 14.9, "from_the_nearest_Ir_site_A": 0.05, "Bader_charge_e": 1.37}, "emptiest_Ir_site_before_it_was_emptied": {"neighbours_A": {"Ir": [2.72, 2.72, 2.72, 2.72, 2.72, 2.72, 2.72, 2.72, 2.72, 2.72, 2.72, 2.72]}, "next_atom_beyond_those_A": 3.84, "Voronoi_volume_A3": 14.2}, "nearest_atom_to_that_site_now_A": 2.67, "W_to_that_A": 2.67, "over_the_lowest_form_eV": {"r²SCAN": 0.25}}], "lowest_form_over_the_lowest_state_of_W_here_eV": {"r²SCAN": 1.58, "PBEsol": 1.82, "RPBE": 1.5}, "main_hops": [{"hop": 1, "between_forms": ["C", "C"], "atoms_that_move_A": [["W", 2.62]], "W_at_the_top": {"neighbours_A": {"Ir": [2.46, 2.47, 2.47, 2.47, 2.93, 2.93, 2.93, 2.93]}, "next_atom_beyond_those_A": 3.59, "Voronoi_volume_A3": 17.6, "Bader_charge_e": 1.36}, "top_over_its_two_ends_eV": {"r²SCAN": [3.04, 3.04]}, "top_over_the_lowest_form_eV": {"r²SCAN": 3.29}}], "lowest_route_in_any_direction": {"hops_in_a_repeat": 4, "repeat_A": 2.72, "highest_hop": 1, "migration_barrier_eV": {"r²SCAN": 3.29, "PBEsol": 3.34, "RPBE": 3.08}}}, {"defect": "W as an interstitial, or on a site beside an interstitial Ir atom", "not_calculated": "The learned potential put this defect's forms, and any routes that it found, over 1 eV above another's."}], "at_the_interface": [{"defect": "W on a site", "searched": {"PET-MAD": {"starts": 42, "forms": 26}, "r²SCAN": {"forms": 1}}, "forms": [{"form": "A", "W": {"height_A": -0.39, "neighbours_A": {"O": [1.89, 2.07]}, "next_atom_beyond_those_A": 2.69, "Voronoi_volume_A3": 13.4, "from_the_nearest_Ir_site_A": 0.28, "Bader_charge_e": 1.81}, "over_the_lowest_form_eV": {"r²SCAN": 0.0}}], "lowest_form_over_the_lowest_state_of_W_here_eV": {"r²SCAN": 0.0, "PBEsol": 0.0, "RPBE": 0.0}}, {"defect": "W in place of Ir, with one Ir vacancy", "searched": {"PET-MAD": {"starts": 292, "forms": 340, "paths": 422}, "r²SCAN": {"forms": 64, "paths": 27, "further_tops_looked_at": 32}}, "forms": [{"form": "A", "W": {"height_A": -0.36, "neighbours_A": {"O": [1.89, 2.06]}, "next_atom_beyond_those_A": 2.64, "Voronoi_volume_A3": 13.5, "from_the_nearest_Ir_site_A": 0.35, "Bader_charge_e": 1.81}, "emptiest_Ir_site_before_it_was_emptied": {"height_A": -0.98, "neighbours_A": {"O": [2.3, 2.79], "Ir": [2.63, 2.64, 2.66, 2.68, 2.72, 2.72, 2.72, 2.74, 2.76]}, "next_atom_beyond_those_A": 3.38, "Voronoi_volume_A3": 14.3}, "nearest_atom_to_that_site_now_A": 2.26, "W_to_that_A": 4.82, "host_atoms_well_off_their_sites": 1, "over_the_lowest_form_eV": {"r²SCAN": 0.0}}, {"form": "B", "W": {"height_A": -0.93, "neighbours_A": {"O": [1.86]}, "next_atom_beyond_those_A": 2.61, "Voronoi_volume_A3": 13.8, "from_the_nearest_Ir_site_A": 0.13, "Bader_charge_e": 1.65}, "emptiest_Ir_site_before_it_was_emptied": {"height_A": -0.97, "neighbours_A": {"O": [2.32, 2.9], "Ir": [2.63, 2.65, 2.65, 2.71, 2.71, 2.72, 2.72, 2.73, 2.8]}, "next_atom_beyond_those_A": 3.37, "Voronoi_volume_A3": 14.7}, "nearest_atom_to_that_site_now_A": 2.49, "W_to_that_A": 2.55, "over_the_lowest_form_eV": {"r²SCAN": 1.09}}, {"form": "C", "W": {"height_A": -0.92, "neighbours_A": {"O": [1.94]}, "next_atom_beyond_those_A": 2.57, "Voronoi_volume_A3": 14.2, "from_the_nearest_Ir_site_A": 0.13, "Bader_charge_e": 1.6}, "emptiest_Ir_site_before_it_was_emptied": {"height_A": -1.0, "neighbours_A": {"O": [2.06]}, "next_atom_beyond_those_A": 2.62, "Voronoi_volume_A3": 13.9}, "nearest_atom_to_that_site_now_A": 2.06, "W_to_that_A": 2.55, "over_the_lowest_form_eV": {"r²SCAN": 1.21}}], "lowest_form_over_the_lowest_state_of_W_here_eV": {"r²SCAN": 0.17, "PBEsol": 0.17, "RPBE": 0.02}, "main_hops": [{"hop": 1, "between_forms": ["one that isn't listed", "one that isn't listed"], "atoms_that_move_A": [["Ir", 2.36], ["O", 0.88]], "Ir_at_the_top": {"height_A": -0.88, "neighbours_A": {"O": [1.97]}, "next_atom_beyond_those_A": 2.39, "Voronoi_volume_A3": 17.3, "Bader_charge_e": 0.19}, "top_over_the_lowest_form_eV": {"r²SCAN": 3.18}}, {"hop": 2, "between_forms": ["one that isn't listed", "one that isn't listed"], "atoms_that_move_A": [["Ir", 2.56], ["O", 0.85], ["O", 0.84]], "Ir_at_the_top": {"height_A": -1.56, "neighbours_A": {"Ir": [2.49, 2.55, 2.61, 2.62, 2.74], "W": [2.6]}, "next_atom_beyond_those_A": 3.04, "Voronoi_volume_A3": 17.9, "Bader_charge_e": -0.11}, "top_over_the_lowest_form_eV": {"r²SCAN": 3.21}}, {"hop": 3, "between_forms": ["one that isn't listed", "one that isn't listed"], "atoms_that_move_A": [["Ir", 2.31], ["O", 0.88]], "Ir_at_the_top": {"height_A": -1.55, "neighbours_A": {"Ir": [2.5, 2.56, 2.6, 2.71, 2.86, 3.0], "W": [2.53]}, "next_atom_beyond_those_A": 3.16, "Voronoi_volume_A3": 18.6, "Bader_charge_e": -0.12}, "top_over_the_lowest_form_eV": {"r²SCAN": 3.22}}, {"hop": 4, "between_forms": ["B", "C"], "atoms_that_move_A": [["W", 2.45]], "W_at_the_top": {"height_A": -0.99, "neighbours_A": {"O": [1.85]}, "next_atom_beyond_those_A": 2.36, "Voronoi_volume_A3": 16.2, "Bader_charge_e": 1.62}, "top_over_its_two_ends_eV": {"r²SCAN": [2.16, 2.04]}, "top_over_the_lowest_form_eV": {"r²SCAN": 3.25}}], "lowest_route_along_[-101]": {"highest_hop": 4, "migration_barrier_eV": {"r²SCAN": 3.25, "PBEsol": 3.44, "RPBE": 3.17}}, "lowest_route_along_[1-21]": {"highest_hop": 4, "migration_barrier_eV": {"r²SCAN": 3.25, "PBEsol": 3.44, "RPBE": 3.17}}}, {"defect": "W as an interstitial, or on a site beside an interstitial Ir atom", "searched": {"PET-MAD": {"starts": 316, "forms": 133, "paths": 227}, "r²SCAN": {"forms": 13, "paths": 8, "further_tops_looked_at": 31}}, "forms": [{"form": "A", "W": {"height_A": 0.9, "neighbours_A": {"O": [1.87, 1.95, 2.23], "Ir": [2.32, 2.38]}, "next_atom_beyond_those_A": 2.8, "Voronoi_volume_A3": 11.9, "from_the_nearest_Ir_site_A": 2.19, "Bader_charge_e": 1.97}, "host_atoms_well_off_their_sites": 1, "over_the_lowest_form_eV": {"r²SCAN": 0.0}}, {"form": "B", "W": {"height_A": 0.9, "neighbours_A": {"O": [1.86, 1.96, 2.27], "Ir": [2.32, 2.38]}, "next_atom_beyond_those_A": 2.81, "Voronoi_volume_A3": 12.2, "from_the_nearest_Ir_site_A": 2.2, "Bader_charge_e": 1.95}, "host_atoms_well_off_their_sites": 2, "over_the_lowest_form_eV": {"r²SCAN": 0.06}}, {"form": "C", "W": {"height_A": 0.76, "neighbours_A": {"O": [1.94, 2.02, 2.16], "Ir": [2.3, 2.34]}, "next_atom_beyond_those_A": 2.73, "Voronoi_volume_A3": 12.4, "from_the_nearest_Ir_site_A": 2.14, "Bader_charge_e": 1.82}, "host_atoms_well_off_their_sites": 1, "over_the_lowest_form_eV": {"r²SCAN": 1.61}}], "main_hops": [{"hop": 1, "between_forms": ["one that isn't listed", "one that isn't listed"], "atoms_that_move_A": [["W", 3.5], ["O", 0.93], ["O", 0.9], ["O", 0.87]], "W_at_the_top": {"height_A": 0.97, "neighbours_A": {"O": [1.96, 2.05, 2.06, 2.28, 2.5], "Ir": [2.34, 2.58], "Si": [2.58]}, "next_atom_beyond_those_A": 2.88, "Voronoi_volume_A3": 10.2, "Bader_charge_e": 2.15}, "top_over_the_lowest_form_eV": {"r²SCAN": 1.94}}, {"hop": 2, "between_forms": ["one that isn't listed", "one that isn't listed"], "atoms_that_move_A": [["W", 2.68], ["O", 1.01], ["O", 0.99]], "W_at_the_top": {"height_A": 0.74, "neighbours_A": {"O": [1.97, 2.0, 2.17], "Ir": [2.31, 2.35]}, "next_atom_beyond_those_A": 2.51, "Voronoi_volume_A3": 11.3, "Bader_charge_e": 1.94}, "top_over_the_lowest_form_eV": {"r²SCAN": 1.96}}, {"hop": 3, "between_forms": ["C", "B"], "atoms_that_move_A": [["W", 2.67], ["O", 0.88]], "W_at_the_top": {"height_A": 0.79, "neighbours_A": {"O": [1.93, 2.06, 2.15, 2.51], "Ir": [2.32, 2.39], "Si": [2.56]}, "next_atom_beyond_those_A": 2.9, "Voronoi_volume_A3": 11.8, "Bader_charge_e": 1.93}, "top_over_its_two_ends_eV": {"r²SCAN": [0.36, 1.91]}, "top_over_the_lowest_form_eV": {"r²SCAN": 1.97}}], "lowest_route_along_[-101]": {"highest_hop": 3}, "lowest_route_along_[1-21]": {"highest_hop": 3}}], "result": {"in the perfect crystal": {"carried_in_r²SCAN_by": "W in place of Ir, with one Ir vacancy", "activation_energy_eV": {"r²SCAN": 4.87, "PBEsol": 5.16, "RPBE": 4.58}}, "along [-101]": {"carried_in_r²SCAN_by": "W as an interstitial, or on a site beside an interstitial Ir atom", "activation_energy_eV": {"r²SCAN": 2.62, "PBEsol": 2.82, "RPBE": 2.95}}, "along [1-21]": {"carried_in_r²SCAN_by": "W as an interstitial, or on a site beside an interstitial Ir atom", "activation_energy_eV": {"r²SCAN": 2.62, "PBEsol": 2.82, "RPBE": 2.95}}, "segregation_energy_eV_negative_if_bound": {"r²SCAN": -1.37, "PBEsol": -1.25, "RPBE": -1.32}, "easiest_top_over_the_lowest_state_in_the_perfect_crystal_eV": {"r²SCAN": 1.25, "PBEsol": 1.57, "RPBE": 1.63}, "easiest_direction_less_the_perfect_crystal_eV": {"r²SCAN": -2.24, "PBEsol": -2.34, "RPBE": -1.63}, "agreement": "The methods agree on the sign. In r²SCAN, PBEsol and RPBE the activation energy is lower along the interface. They span 0.71 eV, or 30% of the largest.", "with_the_segregation_energy_counted": {"about": "That difference plus the segregation energy is the change in the activation energy of the flux of W, while it's dilute and in equilibrium with the perfect crystal. A strongly bound one soon fills its sites, and then gains less.", "easiest_direction_less_the_perfect_crystal_eV": {"r²SCAN": -3.61, "PBEsol": -3.59, "RPBE": -2.95}, "agreement": "The methods agree on the sign. In r²SCAN, PBEsol and RPBE that flux has a lower activation energy along the interface. They span 0.66 eV, or 18% of the largest."}, "log10_rates": {"about": "The common logarithm of (kT/h) exp(−E/kT), per second, with that activation energy as E. The prefactor is assumed, and entropies and correlation are left out, so it may be off by a few powers of ten.", "at_100_C": {"easiest direction": {"r²SCAN": -22.5, "PBEsol": -25.2, "RPBE": -27.0, "spread": 4.5}, "perfect crystal": {"r²SCAN": -52.9, "PBEsol": -56.8, "RPBE": -49.0, "spread": 7.8}}, "at_400_C": {"easiest direction": {"r²SCAN": -6.5, "PBEsol": -8.0, "RPBE": -8.9, "spread": 2.4}, "perfect crystal": {"r²SCAN": -23.3, "PBEsol": -25.5, "RPBE": -21.1, "spread": 4.4}}}}, "structures": {"of": "W as an interstitial, or on a site beside an interstitial Ir atom, at the interface, relaxed in r²SCAN", "cell_A": [[9.5154, 2.3545, 0.0], [-6.7967, 7.0634, 0.0], [0.8996, 0.0481, 23.8872]], "interface_at_z_A": 11.94, "symbols": "Si Si Si Si O O O O O O O O Ir Ir Ir Ir Ir Ir Ir Ir Ir Ir Ir Ir Ir O O O O O O O O Si Si Si Si O O O O O O O O Si Si Si Si O O O O O O O O Si Si Si Si O O O O O O O O Si Si Si Si O O O O O O O O Ir Ir Ir Ir Ir Ir Ir Ir Ir Ir Ir Ir Ir Ir Ir Ir Ir Ir Ir Ir Ir Ir Ir Ir Ir Ir Ir Ir Ir Ir Ir Ir Ir Ir Ir Ir Ir Ir Ir Ir Ir Ir Ir Ir Ir Ir Ir Ir Ir Ir Ir Ir Ir Ir Ir Ir Ir Ir Ir Ir Ir Ir Ir Ir Ir W", "lowest_form_A": [[6.92, 3.02, 21.11], [3.66, 5.94, 20.97], [1.98, 1.24, 21.06], [-1.11, 5.53, 21.12], [6.95, 1.86, 22.28], [3.87, 4.54, 21.79], [-5.1, 6.9, 21.82], [-1.07, 4.18, 21.99], [-1.36, 6.79, 22.16], [1.69, 2.42, 22.22], [2.85, 6.95, 21.95], [6.92, 4.42, 21.89], [-5.23, 6.78, 23.82], [-0.68, 2.0, 0.01], [-2.09, 4.31, 0.05], [-2.53, 6.75, 23.87], [1.99, 2.03, 0.01], [0.62, 4.4, 0.06], [-0.79, 6.67, 0.04], [4.71, 2.02, 0.02], [4.2, 4.46, 23.78], [2.86, 6.81, 23.87], [7.37, 2.01, 0.01], [6.94, 4.45, 23.86], [4.71, 6.74, 0.04], [-2.16, 7.52, 13.07], [1.84, 5.08, 12.97], [0.38, 0.15, 12.64], [6.38, 5.24, 13.75], [0.66, 7.47, 13.04], [3.69, 2.95, 13.22], [5.57, 7.7, 12.93], [-0.46, 2.66, 12.81], [0.91, 6.09, 13.84], [4.42, 1.68, 14.04], [5.7, 6.71, 14.16], [-0.06, 1.35, 13.69], [5.72, 2.64, 14.49], [1.7, 6.41, 15.23], [1.25, 1.72, 14.54], [-2.94, 5.06, 15.3], [-0.47, 5.34, 14.3], [3.68, 1.33, 15.41], [4.26, 6.19, 14.7], [8.31, 3.14, 14.68], [6.98, 2.9, 15.55], [3.12, 5.99, 15.84], [2.11, 1.24, 15.81], [-1.36, 5.16, 15.63], [6.96, 1.6, 16.46], [3.1, 4.45, 16.34], [-5.04, 6.79, 16.18], [-1.05, 3.77, 16.41], [-1.16, 6.39, 16.63], [1.83, 2.23, 17.04], [3.46, 6.94, 17.09], [6.67, 4.19, 16.47], [-0.51, 7.59, 17.46], [2.44, 3.62, 17.58], [3.93, 8.41, 17.51], [7.48, 5.27, 17.37], [-1.71, 8.21, 18.34], [1.23, 4.47, 18.23], [2.7, 9.27, 18.06], [6.39, 6.16, 18.16], [0.71, 7.06, 18.36], [3.6, 3.29, 18.65], [-4.44, 5.98, 18.65], [-1.12, 2.2, 18.46], [1.26, 5.79, 19.17], [4.43, 2.15, 19.42], [-3.55, 4.82, 19.34], [9.18, 3.34, 19.15], [5.64, 2.88, 20.17], [2.8, 5.92, 19.61], [1.0, 1.56, 19.83], [-2.22, 5.51, 19.95], [0.35, 5.66, 20.48], [3.48, 1.38, 20.48], [5.14, 6.46, 20.52], [8.24, 2.69, 20.27], [-4.82, 5.97, 2.13], [0.62, 1.24, 2.19], [-0.74, 3.6, 2.2], [-2.12, 5.93, 2.2], [3.33, 1.25, 2.13], [1.99, 3.6, 2.18], [0.61, 5.97, 2.12], [-0.75, 8.31, 2.22], [4.68, 3.61, 2.11], [3.32, 5.96, 2.14], [1.98, 8.32, 2.11], [7.42, 3.61, 2.12], [6.03, 5.94, 2.17], [-3.48, 5.18, 4.38], [-4.84, 7.51, 4.37], [0.61, 2.8, 4.39], [-0.76, 5.16, 4.38], [-2.12, 7.52, 4.4], [3.32, 2.8, 4.35], [1.97, 5.16, 4.37], [0.6, 7.51, 4.36], [6.04, 2.81, 4.38], [4.67, 5.16, 4.38], [3.32, 7.51, 4.38], [8.76, 2.81, 4.36], [-2.12, 2.81, 4.36], [-2.13, 4.38, 6.59], [-3.48, 6.73, 6.62], [1.96, 2.03, 6.61], [0.6, 4.38, 6.6], [-0.77, 6.73, 6.58], [4.66, 2.03, 6.6], [3.32, 4.38, 6.59], [1.93, 6.74, 6.57], [7.38, 2.03, 6.6], [6.02, 4.38, 6.58], [4.67, 6.74, 6.6], [-6.2, 6.74, 6.58], [-0.76, 2.03, 6.6], [-0.78, 3.61, 8.77], [-2.15, 5.96, 8.83], [3.3, 1.23, 8.87], [1.94, 3.59, 8.86], [0.57, 5.96, 8.81], [-0.79, 8.29, 8.84], [4.65, 3.58, 8.77], [3.24, 5.95, 8.76], [1.9, 8.3, 8.78], [7.38, 3.6, 8.79], [6.03, 5.95, 8.81], [-4.86, 5.94, 8.78], [0.58, 1.25, 8.76], [0.53, 2.84, 10.97], [-0.83, 5.16, 10.93], [-2.14, 7.53, 11.05], [3.27, 2.8, 11.02], [1.92, 5.16, 11.0], [0.57, 7.52, 11.04], [6.12, 2.8, 11.03], [4.6, 5.27, 10.95], [3.28, 7.48, 10.9], [8.75, 2.78, 10.9], [-2.11, 2.84, 10.98], [-3.53, 5.18, 10.99], [1.89, 0.48, 10.97], [5.24, 4.07, 12.84]], "top_of_the_easiest_route_A": [[6.92, 3.02, 21.11], [3.66, 5.94, 20.97], [1.98, 1.24, 21.06], [-1.11, 5.53, 21.12], [6.95, 1.86, 22.28], [3.87, 4.54, 21.79], [-5.1, 6.9, 21.82], [-1.07, 4.18, 21.99], [-1.36, 6.79, 22.16], [1.69, 2.42, 22.22], [2.85, 6.95, 21.95], [6.92, 4.42, 21.89], [-5.23, 6.78, 23.82], [-0.68, 2.0, 0.01], [-2.09, 4.31, 0.05], [-2.53, 6.75, 23.87], [1.99, 2.03, 0.01], [0.62, 4.4, 0.06], [-0.79, 6.67, 0.04], [4.71, 2.02, 0.02], [4.2, 4.46, 23.78], [2.86, 6.81, 23.87], [7.37, 2.01, 0.01], [6.94, 4.45, 23.86], [4.71, 6.74, 0.04], [-2.0, 7.64, 13.06], [1.92, 5.12, 13.0], [-0.01, 0.36, 13.01], [5.56, 5.17, 12.89], [0.73, 7.48, 13.03], [3.1, 2.62, 13.18], [4.77, 7.66, 12.72], [-0.89, 2.67, 13.34], [0.96, 6.1, 13.86], [4.3, 1.76, 13.99], [5.32, 6.51, 13.77], [-0.66, 1.35, 14.18], [5.4, 2.81, 14.54], [1.69, 6.45, 15.27], [0.9, 1.66, 14.82], [-2.94, 4.84, 14.54], [-0.4, 5.31, 14.31], [3.48, 1.2, 15.27], [4.27, 6.09, 14.9], [7.96, 2.93, 15.2], [6.45, 2.79, 15.76], [3.06, 5.92, 15.92], [2.02, 1.1, 15.9], [-1.56, 4.96, 15.36], [6.4, 1.36, 16.44], [2.92, 4.37, 16.39], [-5.09, 6.63, 16.22], [-1.4, 3.54, 16.16], [-1.57, 6.09, 16.54], [1.85, 2.06, 17.16], [3.37, 6.83, 17.22], [6.29, 4.04, 16.76], [-0.83, 7.23, 17.42], [2.43, 3.48, 17.66], [3.85, 8.31, 17.58], [7.3, 5.17, 17.37], [-1.86, 7.87, 18.48], [1.24, 4.23, 18.43], [2.63, 9.22, 18.08], [6.36, 6.18, 18.17], [0.53, 6.71, 18.13], [3.7, 3.16, 18.59], [-4.51, 5.96, 18.71], [-1.13, 2.18, 18.36], [1.22, 5.68, 19.16], [4.46, 2.02, 19.44], [-3.56, 4.83, 19.37], [9.17, 3.36, 19.13], [5.7, 2.76, 20.11], [2.75, 5.92, 19.62], [1.01, 1.54, 19.8], [-2.23, 5.49, 19.97], [0.34, 5.72, 20.49], [3.5, 1.39, 20.56], [5.14, 6.44, 20.54], [8.27, 2.75, 20.3], [-4.8, 5.97, 2.13], [0.65, 1.24, 2.19], [-0.72, 3.6, 2.19], [-2.1, 5.94, 2.2], [3.35, 1.26, 2.13], [2.02, 3.62, 2.18], [0.64, 5.98, 2.12], [-0.72, 8.31, 2.22], [4.71, 3.62, 2.12], [3.35, 5.96, 2.14], [2.0, 8.32, 2.11], [7.44, 3.62, 2.11], [6.06, 5.94, 2.16], [-3.42, 5.18, 4.38], [-4.79, 7.52, 4.36], [0.67, 2.82, 4.38], [-0.7, 5.17, 4.36], [-2.05, 7.53, 4.39], [3.38, 2.82, 4.36], [2.03, 5.18, 4.37], [0.66, 7.52, 4.37], [6.1, 2.82, 4.38], [4.73, 5.17, 4.38], [3.37, 7.52, 4.38], [8.82, 2.82, 4.36], [-2.06, 2.82, 4.35], [-2.07, 4.41, 6.56], [-3.4, 6.75, 6.61], [2.04, 2.05, 6.58], [0.67, 4.41, 6.59], [-0.68, 6.76, 6.6], [4.76, 2.05, 6.59], [3.4, 4.4, 6.6], [2.03, 6.75, 6.6], [7.47, 2.05, 6.6], [6.11, 4.4, 6.58], [4.76, 6.73, 6.57], [-6.13, 6.74, 6.58], [-0.69, 2.04, 6.59], [-0.7, 3.64, 8.73], [-2.04, 5.99, 8.83], [3.43, 1.28, 8.77], [2.07, 3.65, 8.76], [0.7, 5.99, 8.81], [-0.65, 8.31, 8.85], [4.76, 3.62, 8.81], [3.42, 5.96, 8.86], [2.07, 8.3, 8.86], [7.52, 3.61, 8.81], [6.14, 5.97, 8.81], [-4.76, 5.96, 8.73], [0.7, 1.26, 8.74], [0.68, 3.0, 10.86], [-0.7, 5.18, 10.93], [-1.99, 7.56, 11.04], [3.48, 2.88, 11.0], [2.07, 5.21, 11.02], [0.72, 7.55, 11.05], [6.17, 2.85, 10.93], [4.87, 5.17, 10.99], [3.5, 7.56, 10.98], [8.86, 2.81, 10.99], [-1.96, 2.84, 10.98], [-3.39, 5.26, 10.98], [2.13, 0.48, 10.91], [1.4, 1.84, 12.73]]}, "notes_on_the_results": {"doubts": ["For W as an interstitial, or on a site beside an interstitial Ir atom, at the interface: the host can rebuild around it into a structure that is 0.45 eV lower in r²SCAN, at the relaxations' settings. That was set aside, so its forms here are only metastable, and a route through rebuilt ones might have a lower top."]}, "run_times": ["search for forms and paths on the learned potential PET-MAD, 42 runs (107 to 147 atoms): 2 to 2,752 s each on 8 vCPUs (AMD EPYC, AMD EPYC 9755, Intel Xeon).", "search for forms and paths on the learned potential PET-MAD, 3 runs (145 to 147 atoms): 42 to 10,736 s each on 16 vCPUs (AMD EPYC, AMD EPYC 9755).", "force constants on the learned potential PET-MAD, from which DFT's optimiser starts, 39 runs (145 to 147 atoms): 43 to 355 s each on 8 vCPUs (AMD EPYC, AMD EPYC 9755, Intel Xeon).", "r²SCAN relaxations of forms, paths and saddles in the DFT code, 50 runs (145 to 147 atoms): 12 to 452 s each on one H100.", "r²SCAN single point, with a search for lower electronic states, in the DFT code, 19 runs (107 to 147 atoms): 41 to 75 s each on one H100.", "PBEsol stresses of the perfect crystal, for its lattice, in the DFT code (1 atoms): 5 s on 16 vCPUs (AMD EPYC).", "PBEsol single point, with a search for lower electronic states, in the DFT code, 10 runs (107 to 147 atoms): 23 to 35 s each on one H100.", "RPBE stresses of the perfect crystal, for its lattice, in the DFT code (1 atoms): 5 s on 16 vCPUs (AMD EPYC).", "RPBE single point, with a search for lower electronic states, in the DFT code, 10 runs (107 to 147 atoms): 25 to 34 s each on one H100.", "r²SCAN single point, with a search for lower electronic states, in the DFT code, 2 runs (108 to 146 atoms): 48 to 49 s each on one H200.", "PBEsol single point, with a search for lower electronic states, in the DFT code, 2 runs (108 to 146 atoms): 22 s each on one H200.", "RPBE single point, with a search for lower electronic states, in the DFT code, 2 runs (108 to 146 atoms): 22 to 29 s each on one H200.", "r²SCAN relaxations of forms, paths and saddles in the DFT code, 6 runs (107 to 108 atoms): 486 to 1,107 s each on 8 vCPUs (AMD EPYC 9755)."]}